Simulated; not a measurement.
{"material": "amorphous Si₆₁Ti₃₀Nb₉ oxide", "family": "optical oxide films and glasses", "design": {"base": "Si", "second": "Nb", "second_percent": 9, "third": "Ti", "third_percent": 30, "fourth": null, "fourth_percent": 0}, "nominal_atomic_percent": {"Nb": 2.96, "O": 67.16, "Si": 20.03, "Ti": 9.85}, "method": "One cell of this glass, which learned potentials quenched from the melt and DFT then relaxed. One cell's values scatter about the glass's. Springs kept the hot anions from pairing. So fast a quench leaves more disorder than a real glass has, and the composition may really crystallise or unmix. VASP then calculated the cells in r²SCAN+rVV10 at one k-point, without spin. A learned potential proposes how the ions follow a strain or a field, and directions in which it slides are pinned. That can leave one cell's modulus a fifth too high. The moduli are Voigt's averages, an upper bound. Neighbours are counted within 1.32 times the cation's usual distance to its three nearest anions, and their means are over the cations. The mean bond length averages each kind of bond's median. The formation energy is from the elements' crystals and molecules, with no correction. The electrons' responses are plain r²SCAN's. The spectrum is of independent electrons on a finer mesh, with the empty bands raised by HSE06's shift. Tauc's line is fitted where α is 30,000 to 200,000 per cm, and no gap is given where it ends well below the cells' lowest transitions. The index is at 633 nm, from ε∞ in a finite field, with that spectrum's dispersion.", "check_against_measurements": {"summary": "Against measurements on dense films and bulk glasses of oxides and oxynitrides, this method's mean error, and its root-mean-square error in a change, were: density 1% low and 5% (45 cases); Young's modulus 18% low and 21% (29 cases); index 1% high and 3% (34 cases); dielectric constant κ 3% low and 37% (76 cases); Tauc gap 13% low and 23% (31 cases, and 1 with no value). Over amorphous materials of all sorts, they were 1% high and 2% for 50 bond lengths, and 1% high and 13% for 53 coordination numbers. No formation energy or thermal conductivity was compared.", "properties": {"density": {"bar": "met", "least_change_taken_as_resolved": "12%"}, "Young's modulus": {"bar": "missed, with an error in a change of 21% (23% among films), against a bar of 11% and 64% for predicting no change", "least_change_taken_as_resolved": "26%"}, "refractive index": {"bar": "missed, with an error in a change of 4.1% among films, against a bar of 3.5% and 19% for predicting no change", "least_change_taken_as_resolved": "7%"}, "dielectric constant κ": {"bar": "missed, with an error in a change of 37% (45% among films), against a bar of 15% and 90% for predicting no change", "least_change_taken_as_resolved": "57%"}, "Tauc gap": {"bar": "missed, with an error in a change of 23%, against a bar of 9% and 39% for predicting no change", "least_change_taken_as_resolved": "26%"}, "mean bond length": {"bar": "missed, with an error in a change of 2.7% among films, against a bar of 2% and 22% for predicting no change", "least_change_taken_as_resolved": "4%"}, "mean coordination number": {"bar": "missed, with an error in a change of 13% (15% among films), against a bar of 10% and 69% for predicting no change", "least_change_taken_as_resolved": "17%"}}}, "atoms_in_the_cell": {"Nb": 2, "O": 65, "Si": 20, "Ti": 10}, "density_g_per_cm3": 2.713, "youngs_modulus_gpa": 59.373, "mean_coordination": 4.219, "mean_bond_length_angstrom": 1.712, "formation_energy_ev_per_atom": -3.035, "bulk_modulus_gpa": 41.539, "shear_modulus_gpa": 23.528, "failures": [], "structure_from_the_learned_potential": {"cubic_cell_side_angstrom": 11.12, "positions_angstrom": {"Nb": [[1.929, 10.711, 10.624], [3.825, 8.559, 3.262]], "O": [[8.713, 7.325, 3.771], [6.582, 3.117, 6.864], [9.432, 0.851, 10.688], [2.17, 5.707, 8.073], [9.449, 5.096, 1.512], [2.598, 8.302, 7.21], [7.702, 2.142, 9.127], [9.695, 5.233, 4.576], [2.264, 7.002, 10.826], [5.418, 1.31, 2.216], [6.215, 8.917, 8.163], [3.17, 3.557, 10.047], [10.729, 7.308, 6.045], [5.493, 3.819, 1.712], [6.956, 0.493, 4.129], [0.418, 7.712, 8.65], [4.278, 1.854, 5.699], [1.126, 2.466, 0.878], [2.325, 7.236, 2.614], [7.79, 3.002, 4.598], [4.982, 1.95, 10.894], [9.019, 7.15, 7.934], [8.819, 0.854, 5.892], [10.082, 9.487, 7.271], [7.184, 5.459, 3.127], [2.648, 9.106, 4.712], [3.857, 8.855, 1.376], [9.147, 5.973, 10.252], [9.961, 10.057, 4.292], [7.752, 7.529, 1.182], [4.824, 10.202, 3.503], [2.494, 3.822, 6.245], [2.636, 0.172, 1.146], [5.67, 3.803, 9.174], [2.71, 2.424, 3.505], [1.79, 1.193, 9.709], [4.264, 7.202, 9.266], [7.356, 5.404, 5.664], [0.947, 3.391, 8.513], [5.738, 8.535, 10.664], [6.815, 6.607, 9.223], [4.765, 6.252, 1.166], [9.739, 10.386, 1.704], [0.065, 4.817, 6.667], [3.496, 5.008, 3.61], [7.497, 9.411, 5.954], [8.117, 4.609, 8.316], [1.188, 5.866, 4.599], [3.206, 10.852, 6.798], [0.147, 10.086, 10.745], [10.761, 7.427, 1.375], [4.848, 8.946, 5.998], [5.369, 4.039, 4.627], [9.302, 1.317, 3.322], [1.322, 5.034, 2.106], [8.602, 9.548, 10.637], [2.815, 9.399, 9.793], [0.608, 0.473, 3.006], [6.822, 10.266, 1.813], [9.509, 3.341, 10.599], [4.98, 7.224, 3.589], [7.408, 2.235, 0.665], [4.228, 1.711, 8.358], [0.368, 4.972, 10.85], [5.794, 0.09, 6.98]], "Si": [[2.113, 5.774, 3.304], [8.2, 5.891, 4.359], [8.301, 6.102, 8.895], [5.999, 11.117, 2.932], [9.877, 4.808, 11.098], [3.266, 9.339, 6.191], [5.757, 7.795, 9.181], [4.499, 2.749, 9.571], [1.466, 4.411, 7.371], [10.94, 5.82, 5.438], [7.034, 3.422, 8.376], [8.204, 1.461, 4.499], [10.399, 7.908, 7.525], [4.367, 0.878, 6.97], [9.782, 10.496, 0.092], [6.741, 3.888, 5.458], [10.204, 11.105, 3.077], [6.108, 9.642, 6.727], [8.465, 2.117, 10.564], [5.836, 2.375, 1.087]], "Ti": [[7.204, 9.066, 0.551], [3.559, 3.291, 4.853], [1.479, 2.991, 10.202], [9.133, 10.186, 5.895], [5.343, 5.317, 2.758], [9.157, 6.831, 2.033], [1.847, 1.5, 2.194], [4.034, 7.514, 0.175], [2.243, 7.388, 8.716], [1.022, 6.348, 0.896]]}}, "structure_relaxed_by_dft": {"cubic_cell_side_angstrom": 11.153, "positions_angstrom": {"Nb": [[1.99, 10.646, 10.662], [3.876, 8.457, 3.311]], "O": [[8.637, 7.36, 4.075], [6.713, 3.055, 6.963], [9.678, 1.227, 10.885], [2.065, 5.672, 8.087], [9.332, 5.86, 1.717], [2.68, 8.271, 7.253], [7.886, 2.281, 9.344], [9.705, 5.156, 4.514], [2.28, 6.963, 10.881], [5.306, 1.341, 2.354], [5.993, 9.171, 8.331], [3.284, 3.476, 9.922], [10.823, 7.118, 6.101], [5.475, 3.784, 1.762], [7.152, 0.241, 3.854], [0.482, 7.822, 8.672], [4.3, 1.82, 5.697], [1.278, 2.422, 0.761], [2.38, 7.215, 2.753], [7.637, 2.789, 4.591], [5.046, 1.924, 10.955], [9.173, 7.171, 8.081], [8.807, 0.624, 5.819], [10.22, 9.422, 7.09], [7.117, 5.406, 3.188], [2.727, 9.13, 4.745], [3.941, 8.749, 1.388], [8.413, 6.218, 10.431], [9.947, 9.933, 4.075], [8.0, 8.194, 1.472], [4.949, 10.069, 3.457], [2.492, 3.727, 6.335], [2.742, 0.091, 1.129], [5.807, 3.809, 9.246], [2.641, 2.336, 3.541], [2.051, 0.998, 9.559], [4.219, 7.162, 9.284], [7.44, 5.253, 5.686], [0.9, 3.369, 8.643], [5.934, 8.173, 10.677], [6.666, 6.665, 8.528], [4.739, 6.145, 1.227], [9.646, 10.531, 1.604], [0.035, 4.603, 6.627], [3.43, 4.869, 3.56], [7.556, 9.23, 6.115], [8.26, 4.649, 8.361], [1.137, 5.666, 4.528], [3.344, 10.823, 6.869], [0.131, 10.293, 10.73], [11.052, 7.892, 1.696], [4.924, 8.89, 6.021], [5.32, 4.04, 4.758], [9.461, 1.338, 3.39], [1.266, 5.131, 1.938], [8.593, 9.967, 10.463], [2.809, 9.286, 9.873], [0.631, 0.376, 2.831], [6.54, 10.496, 1.378], [9.216, 3.78, 11.137], [4.98, 7.096, 3.705], [7.403, 2.13, 0.843], [4.486, 1.644, 8.366], [10.968, 5.717, 10.844], [5.931, 0.085, 6.791]], "Si": [[2.075, 5.694, 3.233], [8.202, 5.811, 4.349], [8.172, 6.188, 8.824], [5.972, 11.089, 2.792], [9.459, 5.354, 0.174], [3.348, 9.312, 6.233], [5.686, 7.789, 9.086], [4.668, 2.7, 9.583], [1.42, 4.331, 7.426], [10.957, 5.646, 5.422], [7.188, 3.448, 8.455], [8.226, 1.311, 4.443], [10.515, 7.871, 7.514], [4.495, 0.839, 6.954], [9.804, 10.792, 0.013], [6.74, 3.78, 5.514], [10.238, 11.119, 2.994], [6.15, 9.633, 6.772], [8.522, 2.359, 10.846], [5.818, 2.333, 1.178]], "Ti": [[7.241, 9.264, 0.326], [3.515, 3.241, 4.892], [1.69, 2.696, 10.113], [9.156, 10.003, 5.758], [5.314, 5.246, 2.854], [9.39, 7.548, 2.385], [1.917, 1.433, 2.147], [4.093, 7.399, 0.21], [2.259, 7.35, 8.749], [0.899, 6.57, 0.88]]}}, "run_times": ["melt and quench on the learned potential PET-MAD-S 1.6, 6 runs (97 to 104 atoms): 6,606 to 7,004 s each on 4 vCPUs (AMD EPYC).", "r²SCAN+rVV10 relaxation in VASP, 6 runs (97 to 104 atoms): 339 to 2,390 s each on 16 vCPUs (AMD EPYC, Intel Xeon).", "r²SCAN response to a field in VASP, 4 runs (97 to 98 atoms): 1,166 to 3,237 s each on 16 vCPUs (AMD EPYC, Intel Xeon).", "r²SCAN+rVV10 force constants in VASP, 4 runs (97 to 98 atoms): 505 to 944 s each on 16 vCPUs (AMD EPYC, Intel Xeon).", "r²SCAN+rVV10 elastic constants in VASP, 6 runs (97 to 104 atoms): 794 to 1,417 s each on 16 vCPUs (AMD EPYC, Intel Xeon).", "HSE06 levels in VASP, 4 runs (97 to 98 atoms): 190 to 211 s each on 16 vCPUs (AMD EPYC, Intel Xeon).", "r²SCAN optical spectrum in VASP, 4 runs (97 to 98 atoms): 462 to 816 s each on 16 vCPUs (AMD EPYC, Intel Xeon).", "r²SCAN response to a field in VASP (again, by damped steps, as the Born charges had missed their sum rule), 2 runs (97 to 98 atoms): 2,424 to 2,597 s each on 16 vCPUs (AMD EPYC)."]}